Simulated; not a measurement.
{"material": "Fm-3m PtIn₂(111) on Pm-3m VIr₃(111)", "family": "joints between two conductors", "design": {"substrate": "VIr3", "film": "PtIn2", "fit": 1}, "method": "One abrupt interface between two stoichiometric slabs in vacuum, at 0 K, with the film strained to the substrate. Indices are on the axes of each space group's standard setting. Each crystal was relaxed beforehand in r²SCAN+rVV10 in VASP. The learned potential PET-MAD ranked its faces and endings, and with D3 chose the arrangement, and but for magnetic metals and some other magnets set the film's thinning and inner displacements and each slab's far face, which DFT holds as they are. r²SCAN+rVV10 in our DFT code (PAW, 480 eV, dipole correction) relaxed up to 6 Å on each side of the interface, and the same atoms of each slab alone, for up to three pairs of endings. The values are those of the pair with the highest work of separation less the cost of its two cuts, which is the potential's less what the bare slabs gain in DFT.", "check_against_measurements": {"summary": "The works were compared with published values for 30 pairs. The 6 pairs of solid elements, whose values rest on estimated surface energies, were 0.27 J/m² off (root mean square), but the 24 of a metal on a carbide, nitride or boride, mostly measured as liquid drops and then raised by 28% (the median by which the solid metals' calculated surface energies exceed their liquids' measured surface tensions), were 1.3 J/m² too high on average, and their differences hardly beat predicting none (1.15 against 1.26 J/m²). The work functions of 41 faces, nearly all of elements, were 0.31 eV off, and 0.11 eV too low on average. Works between other compounds, and the distance, are unchecked. About a fifth of the library was added after this comparison: most of its magnets, ordered alloys and semimetals, every crystal of over 24 atoms, and those with Pr, Nd or a noble gas.", "properties": {"work of separation": {"bar": "missed, with an error in a change of 1.18 J/m², against a bar of 0.45 and 1.44 for predicting no change", "least_change_taken_as_resolved": "1.45 J/m²"}, "contact potential": {"bar": "missed, with an error in a change of 0.41 eV, against a bar of 0.30 and 0.82 for predicting no change", "least_change_taken_as_resolved": "0.45 eV"}}}, "warnings": ["Nothing tests whether the two crystals would react, or whether this interface could be grown. Other faces, endings or oxygen contents can give very different values."], "substrate": {"formula": "VIr3", "space_group": "Pm-3m", "lattice_lengths_A": [3.8, 3.8, 3.8], "face": "(111)", "cells_in_the_ending": 1, "outer_planes_before_relaxing": "VIr₃, VIr₃ at 2.2 Å", "bare_work_function_eV": 5.48}, "film": {"formula": "PtIn2", "space_group": "Fm-3m", "lattice_lengths_A": [6.387, 6.387, 6.387], "face": "(111)", "cells_in_the_ending": 1, "outer_planes_before_relaxing": "In, Pt at 0.9 Å, In at 1.8 Å", "note": "The lattice lengths are the unstrained crystal's, and the bare levels the strained film's.", "bare_work_function_eV": 4.15}, "fit": "4 cells of PtIn₂(111) on 3 of VIr₃(111), with [1-10] along [1-21], in 75.0 Å² and 120 atoms; the film is strained by +3.0% and +3.0% in the plane and −3.1% along its normal", "values": {"work_of_separation_J_per_m2": 2.88, "shortest_distance_across_A": 2.74, "contact_potential_eV": -1.33}, "standard_errors": {}, "definitions": {"work_of_separation_J_per_m2": "The energy to part the interface into two relaxed slabs, with the film still strained.", "shortest_distance_across_A": "The shortest distance between an atom of the substrate and one of the film.", "contact_potential_eV": "The film's work function less the substrate's, on the bare faces that join."}, "search": ["the learned potential PET-MAD, with D3's dispersion, relaxed 32 placings, and has a work of separation of 2.97 J/m² for this one", "VIr₃ ends, before relaxing and in one cell of its face, in VIr₃, VIr₃ at 2.2 Å", "PtIn₂ ends, before relaxing and in one cell of its face, in In, Pt at 0.9 Å, In at 1.8 Å"], "other_endings": [], "bonding": "shortest distance across 2.74 Å (In–Ir, the film's atom first); contacts within 1.17 times their covalent radii and 0.7 Å of both atoms' shortest: In–Ir 12.0 per nm² at 2.74–2.76 Å, In–V 4.0 per nm² at 2.84–2.85 Å, Pt–Ir 12.0 per nm² at 2.88–2.96 Å, Pt–V 4.0 per nm² at 2.96 Å", "structure": {"cell_A": [[0.0, 9.307, 0.0], [-8.06, -4.654, 0.0], [0.0, 0.0, 38.4]], "symbols": "V Ir Ir Ir V Ir Ir Ir V Ir Ir Ir V Ir Ir Ir V Ir Ir Ir V Ir Ir Ir V Ir Ir Ir V Ir Ir Ir V Ir Ir Ir V Ir Ir Ir V Ir Ir Ir V Ir Ir Ir V Ir Ir Ir V Ir Ir Ir V Ir Ir Ir V Ir Ir Ir V Ir Ir Ir V Ir Ir Ir In Pt In In Pt In In Pt In In Pt In In Pt In In Pt In In Pt In In Pt In In Pt In In Pt In In Pt In In Pt In In Pt In In Pt In In Pt In In Pt In", "substrate_atoms": 72, "positions_from_the_learned_potential_A": [[-2.69, 1.55, 6.83], [-6.69, 3.86, 6.77], [-5.37, 1.59, 6.77], [-4.06, 3.86, 6.77], [-5.38, 3.1, 8.81], [-1.34, 0.77, 8.9], [-2.69, 3.11, 8.9], [-4.04, 0.77, 8.9], [-5.37, -0.0, 11.15], [-4.03, 2.32, 11.1], [-2.69, 0.0, 11.1], [-6.72, 2.33, 11.1], [-2.68, 1.55, 13.21], [-6.72, 3.87, 13.3], [-5.37, 1.55, 13.3], [-4.03, 3.88, 13.3], [-5.37, 3.1, 15.56], [-1.34, 0.78, 15.48], [-2.68, 3.1, 15.47], [-4.03, 0.78, 15.5], [-5.42, -0.02, 17.55], [-4.02, 2.37, 17.64], [-2.65, -0.04, 17.65], [-6.68, 2.3, 17.64], [-5.37, 6.2, 6.83], [-1.31, 3.86, 6.77], [-8.06, -3.07, 6.77], [-6.74, -0.79, 6.77], [-0.0, 3.1, 8.81], [-4.03, 5.43, 8.9], [-5.37, -1.55, 8.9], [-6.72, -3.88, 8.9], [-8.06, 4.65, 11.15], [-6.72, -2.33, 11.1], [-5.37, 4.66, 11.1], [-1.35, 2.33, 11.1], [-5.37, -3.1, 13.21], [-1.35, 3.88, 13.29], [-8.06, -3.1, 13.29], [-6.72, -0.77, 13.29], [-8.06, -1.55, 15.62], [-4.04, 5.43, 15.5], [-5.38, -1.56, 15.48], [-6.71, -3.88, 15.48], [-8.04, -4.6, 17.55], [-6.7, -2.34, 17.65], [-5.41, 4.63, 17.64], [-1.36, 2.32, 17.65], [-8.06, 1.55, 6.83], [-4.0, -0.79, 6.77], [-2.68, 6.24, 6.77], [-1.37, 8.51, 6.77], [-2.69, -1.55, 8.81], [-6.71, 0.77, 8.9], [-0.0, 7.76, 8.9], [-1.35, 5.43, 8.9], [-2.68, 4.65, 11.15], [-1.34, 6.98, 11.1], [-8.06, 0.0, 11.1], [-4.03, -2.33, 11.1], [-0.0, 6.2, 13.21], [-4.03, -0.77, 13.3], [-2.69, 6.21, 13.3], [-1.34, 8.53, 13.3], [-2.68, 7.76, 15.57], [-6.72, 0.77, 15.48], [-8.05, 3.1, 15.5], [-1.34, 5.43, 15.48], [-2.64, 4.61, 17.55], [-1.39, 6.97, 17.65], [-8.05, 0.02, 17.65], [-4.01, -2.28, 17.65], [-5.36, 3.09, 31.63], [-6.7, 0.77, 30.91], [-4.02, 0.77, 30.11], [-6.71, 0.77, 28.19], [-4.02, 0.77, 27.37], [-5.37, 3.1, 26.54], [-4.03, 0.77, 24.63], [-5.37, 3.09, 23.86], [-6.71, 0.77, 22.93], [-5.37, 3.1, 21.15], [-6.65, 0.75, 20.12], [-3.99, 0.8, 19.88], [-5.36, -1.56, 31.63], [-6.7, 5.42, 30.91], [-4.02, 5.42, 30.11], [-6.71, 5.43, 28.19], [-4.02, 5.42, 27.37], [-5.37, -1.56, 26.54], [-4.03, 5.42, 24.63], [-5.37, -1.57, 23.85], [-6.72, 5.42, 22.93], [-5.37, -1.55, 21.14], [-6.76, 5.38, 20.12], [-4.07, 5.44, 19.88], [-1.33, 5.42, 31.63], [-2.67, 3.09, 30.91], [-8.05, -1.56, 30.11], [-2.68, 3.1, 28.19], [-8.05, -1.56, 27.37], [-1.34, 5.42, 26.54], [-8.06, -1.56, 24.63], [-1.33, 5.42, 23.85], [-2.68, 3.1, 22.93], [-1.35, 5.42, 21.13], [-2.69, 3.17, 20.12], [-8.06, -1.56, 19.91], [-1.33, 0.77, 31.63], [-2.67, 7.75, 30.91], [-8.05, 3.09, 30.11], [-2.68, 7.75, 28.19], [-8.05, 3.1, 27.37], [-1.34, 0.77, 26.54], [-8.06, 3.1, 24.63], [-1.34, 0.77, 23.85], [-2.68, 7.75, 22.92], [-1.34, 0.77, 21.14], [-2.68, 7.75, 20.11], [-8.05, 3.05, 19.88]], "relaxed_positions_A": [[-2.69, 1.55, 6.83], [-6.69, 3.86, 6.77], [-5.37, 1.59, 6.77], [-4.06, 3.86, 6.77], [-5.38, 3.1, 8.81], [-1.34, 0.77, 8.9], [-2.69, 3.11, 8.9], [-4.04, 0.77, 8.9], [-5.37, -0.0, 11.15], [-4.03, 2.32, 11.1], [-2.69, 0.0, 11.1], [-6.72, 2.33, 11.1], [-2.69, 1.55, 13.22], [-6.72, 3.88, 13.3], [-5.37, 1.55, 13.3], [-4.03, 3.88, 13.3], [-5.37, 3.11, 15.61], [-1.34, 0.78, 15.49], [-2.69, 3.12, 15.48], [-4.05, 0.78, 15.5], [-5.42, -0.02, 17.56], [-4.02, 2.37, 17.65], [-2.66, -0.04, 17.63], [-6.68, 2.29, 17.64], [-5.37, 6.2, 6.83], [-1.31, 3.86, 6.77], [-8.06, -3.07, 6.77], [-6.74, -0.79, 6.77], [-0.0, 3.1, 8.81], [-4.03, 5.43, 8.9], [-5.37, -1.55, 8.9], [-6.72, -3.88, 8.9], [-8.06, 4.65, 11.15], [-6.72, -2.33, 11.1], [-5.37, 4.66, 11.1], [-1.35, 2.33, 11.1], [-5.38, -3.1, 13.22], [-1.34, 3.88, 13.29], [-8.06, -3.1, 13.29], [-6.72, -0.77, 13.29], [-8.06, -1.55, 15.63], [-4.03, 5.42, 15.5], [-5.38, -1.54, 15.49], [-6.73, -3.88, 15.48], [-8.06, -4.6, 17.57], [-6.71, -2.35, 17.65], [-5.42, 4.64, 17.64], [-1.36, 2.33, 17.64], [-8.06, 1.55, 6.83], [-4.0, -0.79, 6.77], [-2.68, 6.24, 6.77], [-1.37, 8.51, 6.77], [-2.69, -1.55, 8.81], [-6.71, 0.77, 8.9], [0.0, 7.76, 8.9], [-1.35, 5.43, 8.9], [-2.68, 4.65, 11.15], [-1.34, 6.98, 11.1], [-8.06, 0.0, 11.1], [-4.03, -2.33, 11.1], [-0.0, 6.21, 13.22], [-4.03, -0.77, 13.3], [-2.69, 6.21, 13.3], [-1.34, 8.53, 13.3], [-2.69, 7.76, 15.57], [-6.71, 0.77, 15.48], [-8.06, 3.11, 15.51], [-1.36, 5.43, 15.49], [-2.65, 4.62, 17.57], [-1.39, 6.98, 17.63], [-8.05, 0.02, 17.65], [-4.01, -2.29, 17.63], [-5.36, 3.13, 31.68], [-6.7, 0.81, 30.95], [-4.01, 0.81, 30.16], [-6.71, 0.81, 28.23], [-4.02, 0.81, 27.42], [-5.36, 3.14, 26.59], [-4.02, 0.81, 24.68], [-5.38, 3.12, 23.87], [-6.72, 0.78, 22.95], [-5.39, 3.09, 21.18], [-6.68, 0.75, 20.13], [-4.0, 0.8, 19.89], [-5.36, -1.52, 31.68], [-6.7, 5.46, 30.95], [-4.01, 5.46, 30.16], [-6.71, 5.47, 28.23], [-4.02, 5.46, 27.42], [-5.36, -1.52, 26.59], [-4.02, 5.46, 24.68], [-5.37, -1.54, 23.87], [-6.73, 5.45, 22.95], [-5.39, -1.56, 21.16], [-6.76, 5.39, 20.14], [-4.08, 5.45, 19.89], [-1.33, 5.46, 31.68], [-2.67, 3.13, 30.95], [-8.05, -1.52, 30.16], [-2.68, 3.14, 28.23], [-8.05, -1.52, 27.42], [-1.33, 5.46, 26.59], [-8.05, -1.52, 24.68], [-1.35, 5.45, 23.87], [-2.69, 3.11, 22.95], [-1.37, 5.42, 21.17], [-2.71, 3.16, 20.14], [-8.07, -1.55, 19.9], [-1.33, 0.81, 31.68], [-2.67, 7.79, 30.95], [-8.05, 3.13, 30.16], [-2.68, 7.79, 28.23], [-8.05, 3.14, 27.42], [-1.33, 0.81, 26.59], [-8.05, 3.14, 24.68], [-1.34, 0.79, 23.87], [-2.69, 7.77, 22.93], [-1.35, 0.76, 21.16], [-2.7, 7.76, 20.1], [-8.06, 3.06, 19.89]], "largest_force_eV_per_A": 0.021}, "run_times": ["structure search with the learned potential PET-MAD and D3 (120 atoms): 172 s on 16 vCPUs (AMD EPYC).", "r²SCAN+rVV10 relaxation of a slab in our DFT code, 3 runs (48 to 120 atoms): 24 to 310 s each on 16 vCPUs (AMD EPYC, Intel Xeon).", "r²SCAN+rVV10 single point of a slab in our DFT code, 3 runs (48 to 120 atoms): 52 to 221 s each on 16 vCPUs (AMD EPYC, Intel Xeon)."]}